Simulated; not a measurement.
{"material": "amorphous SiO₂/largely crystalline HfO₂ with an oxide layer of 75% Li and 25% Al", "family": "dipole layers between amorphous silica and largely crystalline hafnia", "design": {"dopant": "Al", "codopant": "Li", "share": 75}, "added_cations_1e14_per_cm2": {"Al": 1.81, "Li": 5.44}, "method": "Learned potentials made this structure. NEP89 quenched the two films, and PET-MAD relaxed them, and then, with every mass set to 25 u, melted the middle of the stack at 5000 K, held it at 3200 K for 4.5 ps, cooled it to 1400 K in 9 ps and then to 100 K, and relaxed it. r²SCAN at 500 eV (PAW, Γ point, dipole correction) then relaxed it for up to 12 steps, towards 0.12 eV/Å. Atoms tagged 0 stayed where the potentials put them, and those tagged 2 moved as one body. The undoped stacks' and crystalline oxides' values were calculated beforehand in the DFT code, with the same PAW files. A threshold shift is the vacuum step of a blank, which is the same stack with a layer of HfO₂, less this stack's.", "check_against_measurements": "This method missed its check: for six elements, differences between mean shifts were 0.32 V off, where 0.25 was allowed and predicting no change gives 0.44. That supports a large change's direction, and not its size. The other quantities are unchecked. Measured with Al alone, in other stacks: +40 mV for each 10¹⁴/cm² (Suarez-Segovia et al., IEEE Electron Device Letters), and +0.12 V for 0.56 nm of its oxide (Zheng et al., IEEE Transactions on Electron Devices, 2022). No measured shift was compared for Li.", "limits": "There is no silicon channel, gate metal or fixed charge, and the layer was put at the interface by hand. The potentials have no explicit long-range electrostatics. PET-MAD's energies favour large dipoles more than r²SCAN's do, so it probably exaggerates differences between layers. The slab's free faces can set its gap. The melt's height is fixed by an assumed volume for each oxide, which the added thickness mostly repeats.", "note": "This is one small glass. Its step scatters from glass to glass by 0.6 to 1.2 V, depending on the layer, so only the mean of many is a prediction. A state's shares are as the DFT code divides it among the atoms, and another division would give other shares.", "zero_of_the_shifts": "The blank only adds HfO₂ to HfO₂, which should shift nothing, yet its vacuum step lies 0.26 ± 0.05 V from that of the stack with no layer, for an unknown cause. So the zero of these shifts is unsure by about that much, and those from the blank were mostly more negative than the measured ones.", "threshold_shift_of_all_cells_V": {"mean": -0.633, "standard_error": 0.081, "cells": 126, "mean_from_the_stack_with_no_layer": -0.372}, "r2SCAN": {"vacuum_step_hafnia_less_silica_eV": -2.049, "slab_gap_eV": 3.621, "highest_filled_state_shares": {"O": 0.93, "Si": 0.04, "Hf": 0.0, "Li": 0.02, "Al": 0.0}, "lowest_empty_state_shares": {"O": 0.39, "Si": 0.0, "Hf": 0.61, "Li": 0.0, "Al": 0.0}, "threshold_shift_V": 0.758, "largest_force_left_eV_per_angstrom": 0.095, "dopants": {"Al": {"effective_coordination_number": 3.94, "oxygen_bond_angstrom": 1.754, "share_of_its_oxygens_on_Si": 0.43, "share_of_its_oxygens_on_Hf": 0.43}, "Li": {"effective_coordination_number": 3.7, "oxygen_bond_angstrom": 2.013, "share_of_its_oxygens_on_Si": 0.59, "share_of_its_oxygens_on_Hf": 0.59}}, "Si_O_Si_bridges": 43, "oxygens_on_one_Si": 10, "O_O_bonds": 0}, "structure_from_the_learned_potentials": {"cell_angstrom": [10.5, 10.5, 28.0], "elements": "O Si O Si O O O Si Si Si Si O O O O O O O Si O O O O O O O O Si Si O O O Si Si Si Si O O O O O Si O Si Si O O Si O O O Si Si Si O O Si O O O O O O O O O O Si Si O O Si O O O Hf Hf O O O O Hf Hf O O Hf O O O Hf Hf O Hf O O O O O O Hf Hf Hf O Hf Hf O O O O O O O O O Hf Hf Hf O O O O Hf Hf O O O Hf O O Hf O Hf Hf O Hf O O O O Hf O O O O Li Li O O Al Al Li O Li O O Li O Li", "tags": "00011100100010000111001100100010110000110000111000011111110011111011111012211122112222122111112111222211121111111112222122222211112121212212222211111111111111", "positions_angstrom": [[5.39, 8.342, 6.084], [2.246, 3.444, 6.168], [2.34, 6.485, 8.152], [3.827, 7.941, 11.404], [8.889, 5.506, 10.72], [6.218, 9.813, 13.306], [1.194, 2.421, 5.45], [0.856, 8.887, 6.666], [7.733, 4.502, 10.311], [4.861, 2.137, 6.782], [2.404, 6.354, 6.523], [0.125, 1.775, 7.775], [9.602, 9.392, 10.773], [1.341, 10.381, 6.228], [5.27, 7.155, 8.399], [6.27, 3.005, 6.794], [5.158, 4.375, 8.642], [3.432, 3.402, 10.494], [2.158, 9.258, 13.673], [7.07, 6.673, 12.946], [3.773, 2.955, 5.875], [7.704, 4.504, 8.678], [6.956, 1.729, 12.703], [4.433, 6.567, 12.077], [3.962, 6.274, 6.154], [1.108, 8.76, 8.264], [2.579, 7.823, 10.395], [6.443, 4.4, 7.647], [5.823, 9.786, 6.697], [7.312, 9.922, 6.108], [7.509, 0.412, 10.495], [1.628, 7.661, 5.928], [5.855, 5.755, 12.423], [7.132, 1.86, 11.104], [0.986, 2.712, 8.755], [5.941, 8.342, 9.255], [6.418, 5.698, 6.655], [5.719, 9.681, 8.326], [8.877, 10.487, 13.075], [9.227, 5.911, 14.582], [4.353, 1.982, 8.333], [0.433, 1.247, 6.272], [5.031, 0.62, 6.224], [8.786, 10.09, 6.661], [9.778, 9.347, 12.402], [5.088, 8.597, 10.622], [3.419, 8.902, 12.655], [1.553, 7.498, 9.165], [9.752, 8.802, 6.398], [9.444, 0.815, 5.809], [1.853, 4.984, 5.832], [2.59, 2.14, 11.21], [10.454, 5.195, 10.44], [8.282, 7.064, 13.952], [0.852, 9.49, 12.741], [1.795, 2.63, 12.542], [7.356, 0.386, 13.568], [5.817, 2.385, 10.366], [0.121, 3.906, 9.402], [8.699, 10.322, 8.277], [7.512, 8.357, 9.619], [6.373, 5.006, 11.082], [5.336, 4.879, 13.679], [0.375, 6.616, 9.774], [1.556, 1.79, 9.971], [2.088, 3.343, 7.766], [0.593, 5.025, 11.899], [8.376, 9.758, 9.766], [4.65, 3.075, 9.496], [8.208, 3.028, 10.815], [3.568, 1.041, 11.784], [5.295, 6.881, 6.797], [6.021, 9.317, 16.846], [7.759, 0.526, 22.546], [7.431, 9.276, 20.733], [4.799, 5.719, 18.343], [7.213, 0.669, 17.076], [0.897, 7.519, 18.93], [10.2, 0.531, 22.495], [4.902, 9.282, 20.536], [3.803, 3.118, 15.276], [2.249, 4.118, 15.958], [1.069, 4.026, 21.021], [2.508, 4.024, 22.548], [4.949, 7.53, 22.495], [8.905, 5.776, 22.121], [0.868, 4.018, 18.976], [7.759, 4.026, 22.55], [2.182, 2.276, 20.734], [10.433, 2.378, 18.264], [7.31, 7.695, 17.181], [3.624, 7.41, 18.329], [5.586, 4.187, 15.545], [6.01, 0.531, 18.861], [2.509, 0.525, 22.547], [7.488, 3.857, 15.361], [1.208, 5.841, 16.827], [0.64, 0.475, 18.733], [7.431, 2.277, 20.734], [3.654, 5.775, 22.122], [3.654, 9.274, 22.121], [6.319, 4.027, 21.023], [3.64, 4.036, 17.919], [10.423, 5.733, 18.358], [10.187, 9.092, 18.4], [2.181, 9.276, 20.733], [1.374, 2.241, 16.791], [6.212, 5.818, 16.876], [9.029, 7.159, 18.02], [2.021, 5.022, 14.183], [8.6, 1.867, 17.834], [6.037, 4.036, 18.961], [5.905, 2.375, 16.878], [3.727, 5.846, 16.077], [4.708, 2.388, 18.455], [1.068, 0.526, 21.022], [8.905, 2.276, 22.123], [10.2, 4.031, 22.492], [10.154, 2.283, 20.537], [6.107, 7.596, 18.867], [7.76, 7.526, 22.547], [1.069, 7.526, 21.019], [8.904, 9.276, 22.122], [2.509, 7.524, 22.546], [10.153, 9.285, 20.536], [10.152, 5.785, 20.536], [4.66, 9.31, 18.334], [0.899, 9.164, 16.804], [8.419, 9.555, 17.628], [2.484, 7.42, 16.552], [2.181, 5.774, 20.733], [2.115, 0.27, 16.664], [6.318, 7.526, 21.022], [3.513, 0.704, 18.142], [6.318, 0.525, 21.021], [9.454, 4.302, 17.232], [7.432, 5.775, 20.735], [10.2, 7.531, 22.492], [3.477, 9.226, 16.635], [3.654, 2.275, 22.123], [4.904, 2.282, 20.539], [4.949, 4.03, 22.494], [4.95, 0.527, 22.494], [4.902, 5.784, 20.538], [4.887, 10.345, 12.102], [3.57, 5.886, 13.846], [7.58, 7.852, 15.187], [2.026, 7.886, 14.57], [9.169, 4.329, 15.405], [0.972, 3.969, 13.232], [3.143, 1.675, 13.645], [0.074, 3.551, 14.709], [7.587, 3.606, 17.618], [2.381, 0.086, 14.619], [9.373, 7.912, 13.073], [0.572, 6.558, 13.848], [7.48, 0.702, 15.151], [5.994, 9.003, 14.882]]}, "structure_after_r2SCAN": {"cell_angstrom": [10.5, 10.5, 28.0], "elements": "O Si O Si O O O Si Si Si Si O O O O O O O Si O O O O O O O O Si Si O O O Si Si Si Si O O O O O Si O Si Si O O Si O O O Si Si Si O O Si O O O O O O O O O O Si Si O O Si O O O Hf Hf O O O O Hf Hf O O Hf O O O Hf Hf O Hf O O O O O O Hf Hf Hf O Hf Hf O O O O O O O O O Hf Hf Hf O O O O Hf Hf O O O Hf O O Hf O Hf Hf O Hf O O O O Hf O O O O Li Li O O Al Al Li O Li O O Li O Li", "tags": "00011100100010000111001100100010110000110000111000011111110011111011111012211122112222122111112111222211121111111112222122222211112121212212222211111111111111", "positions_angstrom": [[5.39, 8.342, 6.084], [2.246, 3.444, 6.168], [2.34, 6.485, 8.152], [3.83, 7.895, 11.359], [8.889, 5.466, 10.74], [6.332, 9.678, 13.047], [1.194, 2.421, 5.45], [0.856, 8.887, 6.666], [7.765, 4.44, 10.293], [4.861, 2.137, 6.782], [2.404, 6.354, 6.523], [0.125, 1.775, 7.775], [9.665, 9.302, 10.665], [1.341, 10.381, 6.228], [5.27, 7.155, 8.399], [6.27, 3.005, 6.794], [5.158, 4.375, 8.642], [3.478, 3.353, 10.509], [2.163, 9.066, 13.626], [6.998, 6.622, 12.767], [3.773, 2.955, 5.875], [7.704, 4.504, 8.678], [7.03, 1.656, 12.644], [4.402, 6.473, 11.918], [3.962, 6.274, 6.154], [1.108, 8.76, 8.264], [2.558, 7.836, 10.391], [6.443, 4.4, 7.647], [5.823, 9.786, 6.697], [7.312, 9.922, 6.108], [7.546, 0.343, 10.481], [1.628, 7.661, 5.928], [5.795, 5.668, 12.296], [7.18, 1.806, 11.044], [0.986, 2.712, 8.755], [5.941, 8.342, 9.255], [6.418, 5.698, 6.655], [5.719, 9.681, 8.326], [8.988, 10.38, 12.968], [9.121, 5.706, 14.347], [4.353, 1.982, 8.333], [0.433, 1.247, 6.272], [5.031, 0.62, 6.224], [8.786, 10.09, 6.661], [9.837, 9.207, 12.283], [5.079, 8.598, 10.606], [3.485, 8.791, 12.671], [1.553, 7.498, 9.165], [9.752, 8.802, 6.398], [9.444, 0.815, 5.809], [1.853, 4.984, 5.832], [2.636, 2.049, 11.144], [10.455, 5.199, 10.417], [8.258, 6.924, 13.738], [0.908, 9.274, 12.625], [1.8, 2.491, 12.457], [7.442, 0.25, 13.394], [5.865, 2.327, 10.311], [0.121, 3.906, 9.402], [8.699, 10.322, 8.277], [7.513, 8.316, 9.597], [6.364, 4.863, 11.024], [5.264, 4.82, 13.56], [0.357, 6.62, 9.756], [1.589, 1.755, 9.913], [2.088, 3.343, 7.766], [0.625, 5.016, 11.862], [8.4, 9.7, 9.732], [4.684, 3.057, 9.491], [8.266, 2.966, 10.761], [3.609, 0.934, 11.688], [5.295, 6.881, 6.797], [5.856, 9.082, 16.55], [7.643, 0.298, 22.257], [7.314, 9.048, 20.443], [4.655, 5.524, 18.03], [7.092, 0.434, 16.857], [0.823, 7.285, 18.572], [10.083, 0.303, 22.206], [4.786, 9.055, 20.247], [3.761, 2.923, 15.109], [2.193, 3.924, 15.808], [0.952, 3.798, 20.732], [2.392, 3.797, 22.258], [4.833, 7.303, 22.205], [8.788, 5.548, 21.832], [0.731, 3.808, 18.702], [7.642, 3.798, 22.261], [2.065, 2.048, 20.444], [10.298, 2.165, 18.008], [7.176, 7.48, 16.919], [3.5, 7.218, 18.221], [5.594, 3.922, 15.299], [5.884, 0.295, 18.608], [2.393, 0.297, 22.258], [7.459, 3.561, 15.063], [0.977, 5.598, 16.539], [0.533, 0.242, 18.442], [7.315, 2.05, 20.445], [3.537, 5.548, 21.833], [3.538, 9.047, 21.832], [6.202, 3.8, 20.733], [3.474, 3.791, 17.758], [10.243, 5.486, 18.073], [10.015, 8.851, 18.122], [2.065, 9.048, 20.444], [1.256, 2.052, 16.576], [6.125, 5.578, 16.562], [8.884, 6.951, 17.804], [2.056, 4.86, 14.062], [8.47, 1.615, 17.64], [5.926, 3.831, 18.667], [5.832, 2.135, 16.626], [3.553, 5.697, 16.108], [4.597, 2.183, 18.185], [0.951, 0.298, 20.733], [8.788, 2.049, 21.834], [10.083, 3.804, 22.202], [10.037, 2.056, 20.248], [5.985, 7.352, 18.585], [7.643, 7.298, 22.258], [0.952, 7.299, 20.73], [8.788, 9.048, 21.833], [2.392, 7.297, 22.256], [10.036, 9.058, 20.246], [10.036, 5.557, 20.247], [4.54, 9.103, 18.094], [0.681, 8.959, 16.523], [8.236, 9.311, 17.433], [2.215, 7.246, 16.573], [2.065, 5.547, 20.444], [1.937, 0.083, 16.537], [6.202, 7.298, 20.732], [3.39, 0.529, 17.941], [6.202, 0.298, 20.732], [9.29, 4.045, 16.988], [7.315, 5.548, 20.446], [10.084, 7.304, 22.203], [3.248, 9.017, 16.552], [3.538, 2.047, 21.834], [4.787, 2.054, 20.25], [4.832, 3.802, 22.205], [4.833, 0.3, 22.204], [4.786, 5.557, 20.248], [4.95, 10.255, 11.933], [3.516, 5.904, 13.861], [7.589, 7.728, 14.974], [2.017, 7.679, 14.487], [9.107, 4.117, 15.145], [0.997, 3.847, 13.101], [3.136, 1.528, 13.578], [0.053, 3.395, 14.519], [7.482, 3.331, 17.374], [2.323, -0.08, 14.529], [9.374, 7.765, 12.9], [0.6, 6.382, 13.607], [7.516, 0.483, 14.985], [6.012, 8.826, 14.579]]}, "run_times": ["melt and quench of 2 cells with the learned potential PET-MAD, 64 runs (158 atoms): 1,994 to 8,509 s each on 4 vCPUs (AMD EPYC, Intel Xeon).", "r²SCAN relaxation, 126 runs (158 atoms): 89 to 1,089 s each on 16 vCPUs (AMD EPYC, Intel Xeon).", "HSE06 single point, 4 runs (158 atoms): 384 to 628 s each on 16 vCPUs (AMD EPYC, Intel Xeon)."]}